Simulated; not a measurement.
{"formula": "CuScSb2S5", "space_group": "Cmc2_1", "property": "point defect", "of": {"defect": "S vacancy", "site": ["S", "4a", 0, 0.1524, 0.4346]}, "method": {"name": "r²SCAN+rVV10 supercell at one k-point, searched from several starting structures in PBEsol, corrected for its size, and set against HSE06's band edges", "program": "VASP 6.6.1, with our DFT code for the band edges and the permittivity, and pydefect 0.10.1 for the correction", "known_error": "Seven anion vacancies' levels were 0.6 eV from measured ones on average; formation energies were 0.5 eV off for Schottky and Frenkel pairs, nearly all in halides, and a like calculation of neutral oxygen vacancies was 0.8 eV off."}, "notes": ["Charges from +2 to 0 were calculated, in a supercell of 54 atoms whose images lie 10.6 Å apart. There, at one mean-value k-point, away from Γ, VASP relaxed nine defect structures with PBEsol, and then, with r²SCAN+rVV10, the best at each charge that the defect held. A relaxation stops, often at its first step in the second functional, once it is predicted to gain under 4 meV more in the first or 8 meV in the second, and that gain is counted. One that runs out of steps may have up to 50 meV left. The size correction (after Kumagai and Oba) uses a static permittivity of 13 to 40 by axis. Of three sites it is on the one that is lowest at a charge of +2, by 0.33 and 0.41 eV in PBEsol. Its other charges were started only there, and on another site its levels may differ. Of the five sites that S has, only three were calculated.", "The remaining notes are on the crystal's structure and ground state.", "r²SCAN+rVV10 puts Cu's and Ag's filled d levels too high, so such a compound's gap is typically 0.6 to 1.1 eV too narrow, and can close."], "caution": "Some of these results are doubtful; see the notes after them.", "values": {"host_band_gap_eV": 1.58, "stable_charges": [2, 0], "further_charges_may_be_stable": true, "transition_levels": [{"charges": "+2/0", "above_valence_band_eV": 0.7, "below_conduction_band_eV": 0.87}], "formation_energy_with_fermi_level_at_valence_band_top_eV": {"+2": 0.28, "+1": 1.18, "0": 1.69}, "formation_energy_with_fermi_level_in_mid_gap_eV": 1.69, "growth_for_these_energies": {"favours_the_defect": "most", "chemical_potentials_from_elements_at_0_K_eV": {"S": -0.53}, "in_equilibrium_with": ["the phases into which the crystal would decompose, in its place", "elemental Sb", "solid Sb₂S₃ from the Materials Project"]}, "capture_of_a_carrier": {"charge_before": 1, "captures": "hole", "zero_phonon_line_eV": 0.9, "relaxation_energy_eV": 0.62, "mean_phonon_energy_meV": 18, "huang_rhys_factor": 34.2, "classical_barrier_to_nonradiative_capture_eV": 0.03, "emission_peak_if_radiative_eV": null, "emission_width_at_300_K_eV": null}}, "structure": {"cell": {"a": 3.777, "b": 17.925, "c": 11.718}, "sites": [["Cu", "4a", 0, 0.0737, 0], ["Sc", "4a", 0, 0.2997, 0.4495], ["Sb", "4a", 0, 0.3491, 0.7845], ["Sb", "4a", 0, 0.4123, 0.1866], ["S", "4a", 0, 0.0058, 0.163], ["S", "4a", 0, 0.1524, 0.4346], ["S", "4a", 0, 0.189, 0.0922], ["S", "4a", 0, 0.2115, 0.795], ["S", "4a", 0, 0.4412, 0.395]], "relaxed_in": "r²SCAN+rVV10", "starting_structure": "a calculated one from the Alexandria database"}, "ground_state": {"method": "r²SCAN+rVV10", "program": "our DFT code", "energy_above_hull_meV_per_atom": 16, "magnetic_order": "none"}, "notes_on_the_results": {"notes": ["Aligned by the mean electrostatic potential, HSE06's valence-band top lies 0.50 eV below r²SCAN+rVV10's, and its conduction-band bottom 0.12 eV above r²SCAN+rVV10's, whose gap is 0.97 eV with the supercell's settings. These values leave out spin–orbit coupling, which narrows the ground state's gap by 0.02 eV. Unless it is said below, a deep level stays put while those edges move, so its depth changes by that edge's shift.", "The level (+2/0) takes more than one electron at once (negative U), and there the charge +1 lies 0.19 eV higher.", "At a charge of +2, its 2 nearest Sb (at first 2.58 Å away) move about 0.35 Å outwards, and its nearest Sc (at first 2.65 Å away) moves about 0.2 Å outwards. At a charge of 0, its 2 nearest Sb (at first 2.58 Å away) move about 0.25 Å inwards, and its nearest Sc (at first 2.65 Å away) moves about 0.1 Å outwards.", "These energies put the crystal 16 meV per atom above its competing phases of other formulas, which is within the functional's error, so it is taken as level with them, which narrows the chemical potentials' range or fixes them.", "At a charge of +1 the defect can capture a hole from the valence-band top, which frees 0.90 eV. The atoms then move, by 5.0 amu^½ Å in mass-weighted distance, and give 0.62 eV to phonons, so the emission peaks at 0.28 eV. Of that relaxation, 0.11 eV is the correction for the cell's size, mostly for the ions' polarisation beyond it. The motion and its forces are only those within the cell. By the forces that set off that motion, the phonons' mean energy is 18 meV, and so the Huang–Rhys factor is 34. That makes the band 0.25 eV wide at half its height in the cold, and 0.43 eV at 300 K. The two states' parabolas cross 0.03 eV up, which is the classical barrier to capture without light. Any error in HSE06's gap passes into these energies. This capture is at the level (+2/+1), 0.90 eV above the valence-band top and 0.68 eV below the conduction-band bottom. That isn't among the levels above, since the state at a charge of +1 misses being stable by 0.19 eV where it comes nearest. In that state, with one unpaired electron and 58% of the atoms' spin on two Sb and one Sc, its 2 nearest Sb (at first 2.58 Å away) move about 0.05 Å outwards, and its nearest Sc (at first 2.65 Å away) moves about 0.2 Å outwards. Stiff modes rule the phonons' mean energy, so the Huang–Rhys factor is a lower bound. By these energies so much of what the capture frees goes to phonons that it would hardly give light, so its peak and width are only for information. In our tests in GaN, this method's emission peaks were 0.15 to 0.9 eV too low.", "No run was made at a negative charge, since the search stops where PBEsol shows no level of the defect's own for more electrons, so such a state isn't ruled out. Not every starting structure settled in the search for a distortion that traps an electron at a charge of +2, so a lower state at a charge of +1 may have been missed.", "These further numbers aren't settled. At a charge of +1 the search for a trapped electron found one that is bound by 0.67 eV, but its level reached the gap's other edge, where this method can't follow it. The distortion that traps the electron costs 0.49 eV, so that its light would peak at 0.41 eV."]}, "run_times": {"this_property": ["Our DFT code, r²SCAN single point, 2 runs (18 atoms): 16 s (24 k-points) and 47 s (120 k-points) on 4 vCPUs (AMD EPYC).", "Our DFT code, r²SCAN single point with band energies, 2 runs (18 atoms, 81 k-points): 16 s (bands at 16 k-points) and 26 s (bands at 86 k-points) on 16 vCPUs (AMD EPYC).", "Our DFT code, HSE06 single point with band energies (18 atoms, 60 k-points, bands at 2 k-points): 2.4 min on 32 vCPUs (Intel Xeon).", "Our DFT code, r²SCAN single point with band energies (18 atoms, 81 k-points, bands at 4 k-points): 25 s on 4 vCPUs (Intel Xeon).", "Our DFT code, r²SCAN DFPT Γ-point phonons, permittivity and Born charges with their ground state (18 atoms, 81 k-points, further k-points of its own for the field's response): 2.3 min on 16 vCPUs (Intel Xeon).", "pydefect, finite-size charge corrections, 13 runs: 2 to 4 s each on 4 vCPUs, summing to 32 s.", "Its runs, timed or not, include those on the perfect crystal, and any on an element, but not those behind its hull of competing phases."]}}